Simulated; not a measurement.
{"material": "amorphous Zr₅₀Bi₃₀Ti₂₀ oxide", "nominal_atomic_percent": {"Bi": 10.53, "O": 64.91, "Ti": 7.02, "Zr": 17.54}, "how_its_cells_were_made": "The learned potential PET-MAD-S 1.6 cooled 6 melts of about 98 atoms (starting temperature 3800 to 4300 K) at 83 to 94 K/ps, with its pressure corrected to DFT's, to 45% of their starting temperature, and then to 300 K in a few ps. VASP, in r²SCAN+rVV10 without spin, then relaxed each glass's atoms and volume at 0 K. Springs kept the hot anions from pairing. So fast a quench leaves more disorder than a real glass has, and the composition may really crystallise or unmix.", "cell": "Number 5 of 5. One cell's values scatter about the glass's.", "atoms_in_the_cell": {"Bi": 12, "O": 66, "Ti": 6, "Zr": 18}, "structure": {"method": "A learned potential's quench, last relaxed in r²SCAN+rVV10 by our DFT code.", "cubic_cell_side_angstrom": 11.355, "positions_angstrom": {"Bi": [[1.04, 8.71, 3.16], [4.22, 9.53, 0.37], [4.24, 7.51, 5.44], [4.82, 1.06, 9.45], [8.17, 0.09, 10.77], [0.21, 2.93, 6.99], [4.27, 3.86, 2.66], [4.11, 2.76, 6.35], [8.74, 7.85, 4.79], [1.26, 2.47, 3.59], [8.4, 6.96, 10.96], [0.5, 8.49, 11.08]], "O": [[11.06, 6.28, 3.98], [0.07, 9.5, 8.63], [2.28, 7.42, 4.59], [5.23, 9.81, 4.36], [10.21, 0.55, 11.31], [0.81, 2.91, 10.97], [3.72, 5.45, 10.3], [5.72, 8.51, 1.49], [9.69, 10.28, 6.97], [9.02, 9.68, 10.17], [6.36, 9.9, 7.24], [9.07, 7.37, 7.06], [4.3, 0.71, 5.48], [11.23, 3.81, 4.93], [3.77, 2.72, 8.57], [5.91, 9.98, 10.42], [7.9, 1.15, 5.61], [7.91, 10.0, 4.75], [1.65, 10.55, 6.95], [3.86, 8.16, 9.79], [10.55, 4.29, 9.69], [8.19, 10.83, 1.49], [8.13, 2.94, 10.89], [4.27, 6.29, 1.68], [6.42, 4.51, 6.7], [0.28, 5.64, 6.81], [8.43, 3.66, 4.94], [10.77, 10.24, 3.88], [3.19, 5.8, 6.45], [8.77, 4.5, 7.58], [8.03, 5.68, 3.49], [9.53, 5.22, 0.65], [3.36, 1.93, 3.07], [5.96, 1.59, 7.29], [2.41, 4.34, 3.88], [0.96, 5.69, 11.12], [1.72, 10.24, 10.53], [8.9, 3.3, 2.32], [7.57, 8.15, 2.97], [5.45, 6.74, 8.06], [7.47, 7.93, 9.01], [10.13, 7.14, 9.56], [6.88, 5.58, 0.87], [0.75, 0.77, 1.62], [2.98, 1.51, 10.7], [1.96, 2.51, 5.98], [6.37, 0.56, 3.65], [8.61, 2.16, 8.45], [0.45, 0.99, 8.83], [0.07, 4.0, 2.18], [2.49, 10.22, 3.16], [1.9, 4.64, 8.69], [2.08, 7.74, 1.07], [3.95, 10.7, 8.68], [3.65, 8.4, 7.31], [7.79, 5.37, 9.68], [5.05, 10.99, 1.79], [1.63, 7.38, 8.78], [10.98, 9.38, 1.41], [10.89, 1.06, 6.16], [2.82, 4.2, 0.93], [5.99, 3.25, 4.46], [7.07, 6.76, 5.66], [6.49, 2.9, 1.82], [9.38, 1.06, 3.41], [5.38, 5.73, 3.94]], "Ti": [[0.08, 11.11, 7.56], [11.21, 4.41, 0.38], [2.94, 6.06, 0.55], [7.79, 3.92, 0.99], [6.83, 4.97, 4.86], [8.86, 3.78, 9.36]], "Zr": [[9.55, 11.26, 5.11], [3.45, 6.39, 8.45], [9.92, 4.64, 3.57], [0.23, 5.87, 8.74], [10.33, 11.25, 1.96], [4.01, 0.02, 3.51], [6.18, 11.21, 5.79], [2.64, 3.56, 10.25], [5.55, 8.86, 8.73], [0.96, 0.84, 10.93], [7.64, 2.79, 6.83], [7.45, 6.19, 7.71], [6.24, 6.72, 2.34], [1.36, 5.65, 5.1], [7.54, 2.2, 3.51], [2.31, 9.46, 8.51], [6.71, 10.02, 2.72], [9.43, 8.84, 8.4]]}}, "density": {"method": "The volume that VASP's r²SCAN+rVV10 gave after the learned potential's quench.", "known_error": "It was 4% from the measured density (root mean square) in 45 oxide glasses and dense films.", "g_per_cm3": 6.23}, "thermal_conductivity": {"method": "Calculated by the harmonic theory of Allen and Feldman, in r²SCAN+rVV10 without spin, by our plane-wave PAW DFT code. That relaxed the cell's atoms again at its volume, to 0.003 eV/Å, and found its force constants by perturbation theory, at 500 eV and Γ. They were interpolated to 4×4×4 wavevectors, with the long-ranged forces of the Born charges. A mode's diffusivity sums its couplings to the others by the heat flux, and we gave that sum's delta function a Gaussian's standard deviation of 1 meV, which is four spacings of the lower half of the modes. The modes have Bose–Einstein statistics, and the structure is frozen at every temperature. Anharmonicity, the long free paths of sound waves, any electrons' heat and a film's interfaces are left out.", "known_error": "It usually reads low, and it failed its check on films. For about 55 bulk oxide glasses at room temperature, it gave a median 0.8 of the measured value, and 0.65 to 1.1 for eight in ten. About a quarter of those were measured as diffusivities, which we multiplied by our own heat capacities. For 19 oxide and nitride films the median was 0.8 too, but that range was 0.5 to 1.6, and it predicted the changes between one laboratory's films no better than assuming none. In–Zn and In–Ga–Zn oxides read 0.45 to 0.75, and no oxide of Hf or Zr could be checked. Other temperatures are nearly unchecked, and the cold values can be much lower still, as Si₃N₄'s was at 100 K.", "at_300_k_w_per_m_k": 0.728, "along_x_y_and_z_at_300_k_w_per_m_k": [0.707, 0.697, 0.779], "by_temperature_w_per_m_k": {"100 K": 0.353, "150 K": 0.497, "200 K": 0.602, "250 K": 0.676, "300 K": 0.728, "400 K": 0.791, "500 K": 0.826, "600 K": 0.846}}, "dielectric_response": {"method": "Perturbation theory in r²SCAN+rVV10 by our DFT code, on a shifted 2×2×2 mesh, with the ions' part from the harmonic modes at Γ. One soft mode can dominate that part in a cell.", "known_error": "These weren't themselves checked against measurements. In 356 oxide cells both constants were a median 2% above those of a method in VASP, whose static constant erred by about 25% against measured oxides. That one was 1.6 to 1.8 times too high for five of nine films with much La or Zr, and only 0.4 to 0.6 of the four highest measured constants, those of Nb₂O₅, SrTa₂O₆, LaLuO₃ and a bismuth borate.", "electronic_dielectric_constant": 4.83, "static_dielectric_constant": 27.3, "mean_born_charges_e": {"Bi": 4.28, "O": -2.6, "Ti": 4.5, "Zr": 5.2}}, "notes_on_the_results": {"remarks": ["One melt gave no relaxation. The relaxation stalled."]}, "run_times": ["r²SCAN+rVV10 relaxation, perturbation theory with a field and Allen–Feldman sums in our DFT code (102 atoms): 675 s on 16 vCPUs (AMD EPYC)."]}